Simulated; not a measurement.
{"formula": "La2RuAu", "space_group": "Amm2", "property": "Bader charges", "method": {"name": "r²SCAN, with Bader's analysis of the density", "program": "our DFT code", "known_error": "In our tests on over 100 crystals, our DFT code's and VASP's mean charges of an element differed by 0.01 e in the median, and by about 0.3 e at most, in perchlorates, where our DFT code's match a calculation with all the electrons."}, "notes": ["Sites are numbered by element in the order of the structure's list, and are given only where an element's atoms differ by 0.05 e or more.", "A Bader charge is not an oxidation state: in a salt it's usually smaller, and in an alloy it also counts how the atoms share the space.", "Our own script averages the atoms' charges, and gives any maximum of the density on a bond between two like atoms of a non-metal or metalloid to those atoms.", "Electrons between the atoms, as in an electride, count as an atom's unless the density has a maximum there.", "The values leave out spin–orbit coupling."], "values": {"mean_charges_e": {"La": 1.25, "Ru": -1.17, "Au": -1.34}, "charges_of_unlike_sites_e": {"La1": 1.18, "La2": 1.33}, "mean_basin_volumes_Å3": {"La": 23.1, "Ru": 26.4, "Au": 30.1}}, "structure": {"cell": {"a": 4.4, "b": 4.203, "c": 11.117}, "sites": [["La", "2a", 0, 0, 0], ["La", "2b", 0.5, 0, 0.2969], ["Ru", "2a", 0, 0, 0.7882], ["Au", "2b", 0.5, 0, 0.5878]], "relaxed_in": "r²SCAN", "starting_structure": "a calculated one from the Open Quantum Materials Database"}, "ground_state": {"method": "r²SCAN", "program": "our DFT code", "energy_above_hull_meV_per_atom": 3, "magnetic_order": "none"}, "run_times": {"this_property": ["Our DFT code, r²SCAN single point with Bader charges (4 atoms, 2,112 k-points): 53 s on 4 vCPUs (AMD EPYC)."]}}